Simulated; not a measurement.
{"step": "Ti(N(CH3)2)3(Cp)* → Ti(N(CH3)2)3* + (Cp)*", "abbreviations": {"Cp": "cyclopentadienyl, C5H5"}, "face": "TiSi(210)", "about": "Part of a network of reactions for the thermal atomic layer deposition of TiSi on itself. The slab was cut from the crystal at rev-vdW-DF2's lattice (a = 6.520, b = 3.632, c = 4.994 Å), and is 8.2 Å thick, with its lowest 56% of atoms held and Si outermost. In rev-vdW-DF2 it had the lowest surface energy of 38 endings of 9 low-index faces that aren't polar, each in its smallest cell, at chemical potentials midway between those of the film's equilibria with its two neighbouring solids. In rev-vdW-DF2's tests of this slab with Cl, CO and an adatom, a finer k-mesh than the energies' moved an energy of adsorption by up to 0.005 eV (0.3%), a wider cell (where the site was the same) by 0.006 eV (0.4%), and more held layers by 0.03 eV (1.6%), where the percentages are of those energies' mean size.", "method": "Plane-wave PAW DFT in our DFT code. rev-vdW-DF2 made the structures and vibrations, from starts that learned potentials proposed, and r²SCAN+rVV10, optB88-vdW and RPBE are single points on those structures. optB88-vdW is close kin to rev-vdW-DF2, so their agreement shows little, and RPBE has no dispersion, so it binds large fragments too weakly. A star marks what is adsorbed. Each fragment is alone in its cell on a clean face, where a film that grows is crowded and rough. Energies are electronic, with no zero-point energy unless they say so. The slab is Ti64Si64, with its lowest 72 atoms held, in a cell of 1.95 nm² by 30 Å, with a dipole correction. Its k-mesh is 2×2 shifted for structures and 2×2 shifted for energies, which are extrapolated from a Gaussian smearing of 0.2 eV. Each energy had a search for lower electronic states. rev-vdW-DF2's also tested for a magnet, and the other methods have spin only where it found one. Wavenumbers are with the slab held still, so by the reduced mass the stretch of a bond to one of its atoms is too low, by up to about half where that atom is much the lighter. Reactants and products are each at their lowest found, and apart, from runs that aren't among those timed here. For a metal complex that any cycle doses, a whole silane, H2, O2, O3 and N2O, that is only among the forms in which it lands from the gas. Free molecules and solids were relaxed in rev-vdW-DF2 too, in cells and meshes of their own, and each method has one cutoff for them and the slab. Atoms count as bonded within 1.22 times the sum of their covalent radii plus 0.1 Å, and hollows of different stacking aren't told apart.", "search": "The learned potential PET-MAD began 32 scans, and refined the lowest, which it also tried at 24 other places. Another learned potential climbed from 32 copies of the lowest tops. DFT tried 3 of the lowest paths, and a lower one may exist. Moves between sites and conformers are taken to be faster than the step. One calculator jumped between all these structures, which is the likely cause of any warning on its trajectory's energy.", "known_errors": ["Against 15 barriers of small molecules on Ru, Rh, Ir and NiAl, derived from measurements (three are those of functionals that match molecular beams, one of them RPBE), the mean absolute error was 0.41 eV (46% of the mean size) in rev-vdW-DF2, 0.50 (55%) in r²SCAN+rVV10, 0.35 (39%) in optB88-vdW and 0.16 (18%) in RPBE. On average rev-vdW-DF2 put the 7 from the gas 0.56 eV (77%) too low, the 5 splittings on the surface 0.29 eV (31%) too low and the 3 recombinations 0.28 eV (22%) too high. In rev-vdW-DF2, 29 differences between them of over 0.2 eV (0.87 on average) were 58% off, and 86% had the right sign. So rev-vdW-DF2 missed our pass mark (0.2 eV and 25%, with differences under 50% off and 85% right in sign). RPBE met it. Trends between faces are barely tested. No measured case had a halogen, a precursor or a large ligand, or was on Mo or a silicide.", "In all 26 whole reactions that were checked against tabulated enthalpies (of metal halides, carbonyls and RuO₄), all four methods put the way from the gaseous precursor to the film too far uphill, by a mean 1.6 to 1.9 eV a molecule (47% to 57% of the mean size). Their spread doesn't show this error, and how it's shared among the steps is unknown.", "A random 162 steps were searched again on PET-MAD alone, about three times as hard and from another seed. In rev-vdW-DF2 its top was over 0.1 eV lower (about 14% of a typical barrier) in 24, and that much higher in 11. Only 10 of the lower ones were converged saddles that lead to the products, and those were at most 0.5 eV lower.", "As a test of the program alone, VASP made r²SCAN+rVV10 single points on the same structures for 1099 steps of smaller fragments without spin. Its barriers differed from our DFT code's by a mean 0.004 eV (0.6% of their mean size), and by at most 0.03."], "outcome": "The top is a saddle that was converged on DFT's forces, with a negative curvature along its mode. DFT relaxations from its two sides gave the structures before and after it. Those could stop at 0.05 eV/Å, so either may be a shelf and no true minimum.", "top_above_the_reactants_eV": {"rev-vdW-DF2": 0.66, "r²SCAN+rVV10": 0.75, "optB88-vdW": 0.66, "RPBE": 1.24, "range": "0.58 eV, 70% of their mean size (0.09 eV without RPBE)"}, "top_above_the_free_molecule_eV": {"rev-vdW-DF2": -0.52, "r²SCAN+rVV10": -0.52, "optB88-vdW": -0.68, "RPBE": 1.71, "range": "2.39 eV, 279% of their mean size (0.16 eV without RPBE)", "signs": "differ, but only by RPBE's"}, "reaction_energy_eV": {"rev-vdW-DF2": -1.64, "r²SCAN+rVV10": -1.59, "optB88-vdW": -1.54, "RPBE": -0.86, "range": "0.78 eV, 55% of their mean size (0.10 eV without RPBE)", "signs": "agree"}, "rates": {"about": "By transition-state theory, at kT/h over the highest in free energy of the top and the two sides, with no tunnelling, diffusion or count of equivalent paths. Where two fragments meet, a constant is per site, and is to be multiplied by both coverages. The adsorbate's atoms vibrate harmonically on a rigid slab, with imaginary modes and those under 50 cm⁻¹ raised to that, which understates the entropy of what is loosely bound.", "°C": [200, 300, 400], "forward": {"rev-vdW-DF2_zero_point_change_to_the_top_eV": -0.01, "rev-vdW-DF2_prefactor_over_the_top_at_300_°C_per_s": "2.1e+12", "log10_rate_constant_per_s": {"rev-vdW-DF2": [5.4, 6.6, 7.5], "r²SCAN+rVV10": [4.5, 5.9, 6.9], "optB88-vdW": [5.4, 6.6, 7.5], "RPBE": [-0.8, 1.6, 3.2], "range": [6.2, 5.0, 4.3], "range_without_RPBE": [0.9, 0.7, 0.6]}}, "backward": {"rev-vdW-DF2_zero_point_change_to_the_top_eV": -0.05, "rev-vdW-DF2_prefactor_over_the_top_at_300_°C_per_s": "3.2e+13", "log10_rate_constant_per_s": {"rev-vdW-DF2": [-10.5, -6.3, -3.3], "r²SCAN+rVV10": [-10.9, -6.6, -3.6], "optB88-vdW": [-9.5, -5.4, -2.6], "RPBE": [-8.3, -4.5, -1.7], "range": [2.6, 2.1, 1.9], "range_without_RPBE": [1.4, 1.2, 1.0]}}, "from_the_gas": {"about": "Of an ideal gas that is trapped at every collision, and then either leaves or takes this step, on 15 sites a nm².", "collisions_per_site_and_s_at_10_Pa": [5200.0, 4700.0, 4300.0], "log10_chance_per_collision": {"rev-vdW-DF2": [-2.0, -2.9, -3.4], "r²SCAN+rVV10": [-2.0, -2.9, -3.4], "optB88-vdW": [-0.5, -1.5, -2.3], "RPBE": [-25.8, -22.5, -20.1], "range": [25.3, 21.0, 17.8], "range_without_RPBE": [1.5, 1.4, 1.1]}}}, "in_rev-vdW-DF2": {"apart": {"Ti(N(CH3)2)3(Cp)*": "H to 1 Ti", "Ti(N(CH3)2)3*": "Ti to 2 Si and 2 Ti; N to 1 Ti (×2)", "(Cp)*": "C to 1 Ti (×5)"}, "along_the_path": {"before": {"eV_against_the_top_on_the_structures_mesh": -0.02, "parting_Ti1–C35_Å": 2.32, "bonded": "Ti to 1 Si and 1 Ti; N to 1 Ti; C to 1 Ti"}, "top": {"eV_against_the_top_on_the_structures_mesh": 0.0, "parting_Ti1–C35_Å": 2.48, "bonded": "Ti to 1 Si and 1 Ti; N to 1 Ti; C to 1 Ti"}, "after": {"eV_against_the_top_on_the_structures_mesh": -1.21, "parting_Ti1–C35_Å": 3.68, "bonded": "Ti to 1 Si and 1 Ti; N to 1 Ti; C to 1 Ti (×5)"}}, "at_the_top": {"bonds_to_the_slab_Å": {"Ti1–Si(s)": [2.92], "Ti1–Ti(s)": [3.29], "N15–Ti(s)": [2.18], "C33–Ti(s)": [2.41]}, "own_bonds_Å": {"Ti1–N6": 1.91, "C2–N6": 1.45, "N6–C7": 1.45, "Ti1–N15": 2.14, "C11–N15": 1.48, "N15–C16": 1.48, "Ti1–N24": 1.9, "C20–N24": 1.45, "N24–C25": 1.46, "C29–C31": 1.42, "C31–C33": 1.41, "Ti1–C35": 2.48, "C33–C35": 1.45, "Ti1–H36": 2.04, "C29–C37": 1.4, "C35–C37": 1.42}, "bader_charge_e": -0.24, "bader_charges_e": {"Ti1": 1.8, "C2": 0.32, "N6": -1.08, "C7": 0.34, "C11": 0.3, "N15": -1.17, "C16": 0.28, "C20": 0.34, "N24": -1.1, "C25": 0.33, "C29": -0.05, "C31": -0.12, "C33": -0.22, "C35": -0.2, "C37": -0.05}, "work_function_eV": {"clean": 4.58, "with_it": 3.7}, "d_band_centre_of_the_bonded_atoms_when_clean_eV": 0.99, "largest_move_of_a_slab_atom_Å": 0.3, "wavenumbers_cm-1": "18i 40 47 58 70 77 82 96 101 110 112 133 141 152 163 180 191 205 214 224 237 246 254 286 290 298 315 329 348 365 370 388 429 484 548 568 573 586 688 732 784 805 813 855 879 882 928 934 956 997 1030 1033 1042 1046 1047 1051 1064 1070 1076 1097 1099 1112 1116 1119 1130 1186 1200 1225 1229 1298 1340 1373 1376 1380 1398 1400 1401 1406 1409 1415 1415 1420 1425 1430 1431 1432 1442 1446 1452 1455 1455 2629 2862 2872 2876 2877 2878 2884 2909 2915 2917 2919 2927 2930 2965 2985 2995 2999 3021 3042 3112 3125 3135 3148", "structure_Å": "Ti1 0.00 0.00 2.57; C2 -2.82 0.15 3.40; H3 -3.37 -0.64 3.94; H4 -3.35 1.11 3.61; H5 -2.91 -0.05 2.32; N6 -1.43 0.23 3.82; C7 -1.31 0.73 5.17; H8 -1.77 0.04 5.90; H9 -0.26 0.89 5.45; H10 -1.82 1.71 5.26; C11 -1.58 -2.62 2.70; H12 -1.61 -3.71 2.54; H13 -2.51 -2.21 2.28; H14 -1.57 -2.43 3.79; N15 -0.39 -2.04 2.06; C16 0.77 -2.84 2.54; H17 0.68 -3.88 2.20; H18 0.79 -2.85 3.65; H19 1.72 -2.43 2.17; C20 2.93 0.69 3.17; H21 2.85 1.27 2.24; H22 3.27 1.37 3.97; H23 3.70 -0.09 3.03; N24 1.65 0.09 3.51; C25 1.73 -0.63 4.77; H26 0.77 -1.11 5.03; H27 2.01 0.04 5.60; H28 2.50 -1.43 4.71; C29 -0.93 4.47 3.02; H30 -1.50 5.29 3.46; C31 0.41 4.56 2.56; H32 1.08 5.40 2.72; C33 0.78 3.31 2.01; H34 1.80 3.02 1.81; C35 -0.35 2.42 2.20; H36 -0.61 1.60 1.47; C37 -1.39 3.18 2.81; H38 -2.41 2.84 2.96; Ti(s) -0.50 -1.84 -0.12; Si(s) 1.38 -0.10 0.00; Ti(s) 0.22 4.23 -0.15"}}, "notes": ["Ti(N(CH3)2)3(Cp)* is taken as it lands from the gas, with no full bond from its Ti to the slab. A form with one may be much lower, and may be the one in which it lands on another face.", "Whatever has over nine atoms other than H is in a wider cell than the rest. Each energy is taken against its own cell's clean slab.", "In RPBE the reactant lies above the free molecule at this structure, so that method's rates here mean little."], "run_times": ["a search for a fragment's poses with the learned potential PET-MAD (166 atoms): 2,695 s on 16 vCPUs (Intel Xeon).", "a search for a step's saddles with the learned potential PET-MAD (166 atoms): 3,047 s on 16 vCPUs (AMD EPYC).", "rev-vdW-DF2 search for a saddle and its ends in our DFT code, with the learned potential PET-MAD choosing the steps, 2 runs (166 atoms): 1,372 to 5,935 s each on 16 vCPUs (AMD EPYC, Intel Xeon).", "rev-vdW-DF2 relaxation of a slab in our DFT code (128 atoms): 98 s on 16 vCPUs (AMD EPYC).", "rev-vdW-DF2 single point on a slab in our DFT code, with a search for lower electronic states, 3 runs (128 to 166 atoms): 55 to 821 s each on 16 vCPUs (AMD EPYC).", "r²SCAN+rVV10 single point on a slab in our DFT code, with a search for lower electronic states, 2 runs (128 to 166 atoms): 379 to 596 s each on 16 vCPUs (AMD EPYC, Intel Xeon).", "optB88-vdW single point on a slab in our DFT code, with a search for lower electronic states, 2 runs (128 to 166 atoms): 70 to 306 s each on 16 vCPUs (AMD EPYC, Intel Xeon).", "RPBE single point on a slab in our DFT code, with a search for lower electronic states, 2 runs (128 to 166 atoms): 78 to 221 s each on 16 vCPUs (AMD EPYC, Intel Xeon).", "searches for saddles and their ends with a learned potential, and not DFT (166 atoms): 29 s on one shared H100.", "rev-vdW-DF2 force constants of an adsorbate by finite differences in our DFT code, 7 runs (166 atoms): 1,371 to 4,478 s each on 16 vCPUs (AMD EPYC, Intel Xeon)."]}